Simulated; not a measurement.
{"formula": "Pd14PtIn", "space_group": "Amm2", "property": "relaxed structure and formation energy", "method": {"name": "r²SCAN", "program": "dft", "known_error": "On alloys and other crystals with few anions or none in our tests, it missed measured formation enthalpies by 0.05 eV per atom and volumes by 1.5% on average. Its competing phases and elements may have used any of our builds. Put on one zero, their energies agreed within 0.13 meV per atom in nine of ten, but about one magnetic run in fifty ended in another state."}, "notes": ["A learned potential took the relaxation's first steps, and DFT finished it. No distortion of lower symmetry was looked for, except any that an order of spins or orbitals brings, so the crystal may be unstable against one.", "The values with spin–orbit coupling rest on a further run, with no atom moved and the spins started along c. All the others leave it out.", "The hull is built from a list of measured and predicted phases of these elements, in the same method. Most of those were relaxed by a learned potential and then loosely by DFT, which in a few left the potential's cell as it was.", "In our tests the cohesive energies of 22 transition metals missed by 0.4 eV per atom on average, and a compound carries its elements' errors in proportion.", "The states at the Fermi level are averaged over about 0.1 eV.", "A label such as Pd1 counts that element's sites, in the structure's order.", "The formation energy is relative to fcc Pd (ferromagnetic in r²SCAN, unlike the real metal; the moments lower that metal by about 10 meV per Pd atom), fcc Pt and tetragonal In.", "Our list of phases has no other structure of this formula, so none was compared."], "caution": "Some of these results are doubtful; see the notes after them.", "values": {"formation_energy_eV_per_atom": -0.111, "energy_above_hull_meV_per_atom": 26, "cohesive_energy_eV_per_atom": 4.2, "band_gap_eV": 0.0, "states_at_fermi_level_per_eV_per_atom": 1.28, "unenhanced_sommerfeld_coefficient_mJ_per_K2_per_mol_of_atoms": 3.01, "density_g_per_cm3": 12.26, "volume_Å3_per_atom": 15.24, "magnetic_order": "ferromagnetic", "kind_of_order_is_decided_in_this_method": true, "net_moment_μB_per_formula_unit": 4.2, "formation_energy_with_spin_orbit_eV_per_atom": -0.111, "band_gap_with_spin_orbit_eV": 0.0, "states_at_fermi_level_with_spin_orbit_per_eV_per_atom": 1.32, "dimensions_of_bonding": 3, "is_polar": true, "nearest_neighbours_Å": {"Pd–Pt": 2.76, "Pd–In": 2.77, "Pd–Pd": 2.77}, "neighbours": {"Pd1, Pd2 and Pd5": "12 Pd at 2.77 to 2.79 Å [anticuboctahedron]", "Pd3": "11 Pd at 2.77 to 2.80 Å and 1 In at 2.81 Å [cuboctahedron]", "Pd4": "11 Pd (2 at 2.77, 4 at 2.78 and 5 at 2.79 Å) and 1 Pt at 2.79 Å [cuboctahedron]", "Pd6": "2 Pt at 2.76 and 2.79 Å, 2 In at 2.77 and 2.78 Å and 8 Pd (1 at 2.78, 3 at 2.79 and 4 at 2.80 Å) [anticuboctahedron]", "Pd7": "10 Pd at 2.77 to 2.80 Å, 1 Pt at 2.79 Å and 1 In at 2.80 Å [cuboctahedron]", "Pt": "10 Pd (2 at 2.76 and 8 at 2.79 Å) and 2 In at 2.79 Å [anticuboctahedron]", "In": "10 Pd at 2.77 to 2.81 Å and 2 Pt at 2.79 Å [anticuboctahedron]"}, "lowest_mixture_of_other_formulas": [{"formula": "Pd7Pt", "space_group": "Fm-3m", "share_of_atoms": 0.5, "formation_energy_eV_per_atom": -0.015, "structure_is_from": "Alexandria"}, {"formula": "Pd8In", "space_group": "I4/mmm", "share_of_atoms": 0.422, "formation_energy_eV_per_atom": -0.231, "structure_is_from": "Alexandria"}, {"formula": "Pd4In", "space_group": "I4/m", "share_of_atoms": 0.078, "formation_energy_eV_per_atom": -0.414, "structure_is_from": "our own calculations"}], "energy_above_that_mixture_meV_per_atom": 26}, "structure": {"cell": {"a": 9.123, "b": 5.57, "c": 9.597}, "sites": [["Pd", "2a", 0, 0, 0.0004], ["Pd", "2a", 0, 0, 0.5], ["Pd", "4c", 0.2479, 0, 0.6677], ["Pd", "4c", 0.2494, 0, 0.1681], ["Pd", "4d", 0, 0.2497, 0.2502], ["Pd", "4e", 0.5, 0.2497, 0.0858], ["Pd", "8f", 0.2492, 0.2494, 0.4179], ["Pt", "2b", 0.5, 0, 0.3345], ["In", "2b", 0.5, 0, 0.8351]], "relaxed_in": "r²SCAN", "before_relaxation": {"source": "a calculated one from the Alexandria database", "space_group": "Amm2", "cell": {"a": 9.211, "b": 5.635, "c": 9.666}, "sites": [["Pd", "2a", 0, 0, 0], ["Pd", "2a", 0, 0, 0.4995], ["Pd", "4c", 0.2479, 0, 0.6684], ["Pd", "4c", 0.2497, 0, 0.169], ["Pd", "4d", 0, 0.2497, 0.2496], ["Pd", "4e", 0.5, 0.2499, 0.0878], ["Pd", "8f", 0.2493, 0.2492, 0.4187], ["Pt", "2b", 0.5, 0, 0.3365], ["In", "2b", 0.5, 0, 0.837]]}}, "notes_on_the_results": {"notes": ["The relaxed crystal is itself among the listed phases, one from Alexandria.", "DFT often gives a metal weak moments that the real one lacks, so this one's may not be real."]}, "run_times": {"relaxation_and_ground_state": ["The learned potential PET-MAD, first guess at the structure, which DFT may not use (16 atoms): 18 s on 4 vCPUs (AMD EPYC).", "r²SCAN single point, 2 runs (16 atoms): 64 s (180 k-points, light settings) and 86 s (48 k-points, spin-polarised) on 4 vCPUs (Intel Xeon).", "r²SCAN single point, 11 runs (16 atoms): from 16 s (180 k-points, spin-polarised, light settings) to 2.7 min (1,008 k-points, spin-polarised) on 16 vCPUs, summing to 8.8 min.", "r²SCAN relaxation, 2 runs (16 atoms): 47 s (1,008 k-points, 5 steps) and 1.8 min (180 k-points, spin-polarised, 4 steps) on 16 vCPUs.", "r²SCAN single point with band energies (16 atoms, 1,008 k-points, bands at 154 k-points, spin-polarised): 4.7 min on 16 vCPUs (Intel Xeon).", "r²SCAN single point with density of states (16 atoms, 108 k-points, 864-point k-mesh for the density of states, spin-polarised): 70 s on 16 vCPUs (Intel Xeon).", "r²SCAN+SOC single point with density of states (16 atoms, 108 k-points, 864-point k-mesh for the density of states): 4.5 min on 16 vCPUs (Intel Xeon).", "Together these used 6.0 vCPU-hours."]}}